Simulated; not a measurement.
{"material": "amorphous SiO₂/largely crystalline HfO₂ with an oxide layer of 50% Al and 50% La", "family": "dipole layers between amorphous silica and largely crystalline hafnia", "design": {"dopant": "Al", "codopant": "La", "share": 50}, "added_cations_1e14_per_cm2": {"Al": 3.63, "La": 3.63}, "method": "Learned potentials made this structure. NEP89 quenched the two films, and PET-MAD relaxed them, and then, with every mass set to 25 u, melted the middle of the stack at 5000 K, held it at 3200 K for 4.5 ps, cooled it to 1400 K in 9 ps and then to 100 K, and relaxed it. r²SCAN at 500 eV (PAW, Γ point, dipole correction) then relaxed it for up to 12 steps, towards 0.12 eV/Å. Atoms tagged 0 stayed where the potentials put them, and those tagged 2 moved as one body. The undoped stacks' and crystalline oxides' values were calculated beforehand in the DFT code, with the same PAW files. A threshold shift is the vacuum step of a blank, which is the same stack with a layer of HfO₂, less this stack's.", "check_against_measurements": "This method missed its check: for six elements, differences between mean shifts were 0.32 V off, where 0.25 was allowed and predicting no change gives 0.44. That supports a large change's direction, and not its size. The other quantities are unchecked. Measured with Al alone, in other stacks: +40 mV for each 10¹⁴/cm² (Suarez-Segovia et al., IEEE Electron Device Letters), and +0.12 V for 0.56 nm of its oxide (Zheng et al., IEEE Transactions on Electron Devices, 2022).", "limits": "There is no silicon channel, gate metal or fixed charge, and the layer was put at the interface by hand. The potentials have no explicit long-range electrostatics. PET-MAD's energies favour large dipoles more than r²SCAN's do, so it probably exaggerates differences between layers. The slab's free faces can set its gap. The melt's height is fixed by an assumed volume for each oxide, which the added thickness mostly repeats.", "note": "This is one small glass. Its step scatters from glass to glass by 0.6 to 1.2 V, depending on the layer, so only the mean of many is a prediction. A state's shares are as the DFT code divides it among the atoms, and another division would give other shares.", "zero_of_the_shifts": "The blank only adds HfO₂ to HfO₂, which should shift nothing, yet its vacuum step lies 0.26 ± 0.05 V from that of the stack with no layer, for an unknown cause. So the zero of these shifts is unsure by about that much, and those from the blank were mostly more negative than the measured ones.", "threshold_shift_of_all_cells_V": {"mean": -0.405, "standard_error": 0.08, "cells": 128, "mean_from_the_stack_with_no_layer": -0.14}, "r2SCAN": {"vacuum_step_hafnia_less_silica_eV": -0.78, "slab_gap_eV": 4.347, "highest_filled_state_shares": {"O": 0.95, "Si": 0.0, "Hf": 0.05, "Al": 0.0, "La": 0.0}, "lowest_empty_state_shares": {"O": 0.4, "Si": 0.0, "Hf": 0.57, "Al": 0.01, "La": 0.01}, "threshold_shift_V": 0.233, "largest_force_left_eV_per_angstrom": 0.046, "dopants": {"Al": {"effective_coordination_number": 4.18, "oxygen_bond_angstrom": 1.801, "share_of_its_oxygens_on_Si": 0.33, "share_of_its_oxygens_on_Hf": 0.6}, "La": {"effective_coordination_number": 5.51, "oxygen_bond_angstrom": 2.451, "share_of_its_oxygens_on_Si": 0.42, "share_of_its_oxygens_on_Hf": 0.53}}, "Si_O_Si_bridges": 43, "oxygens_on_one_Si": 10, "O_O_bonds": 0}, "structure_from_the_learned_potentials": {"cell_angstrom": [10.5, 10.5, 29.0], "elements": "O O Si Si O O O O O Si O O O Si Si Si O O Si O Si O O Si O Si O Si O O O O O O O Si Si O Si O Si Si Si O O O Si Si O Si O O O O Si O O Si O O O O O O Si O O O O O Si O Hf O O O O Hf Hf Hf O O O O O Hf O Hf O Hf O O O O Hf Hf O O Hf O O O Hf Hf Hf O O O O Hf O O Hf O O Hf Hf O O O O O O O O Hf O Hf O O O O Hf O O O Hf Hf O Hf O O Hf O Al O O Al O La O La O O Al O O O O La O O La Al", "tags": "01011100010100111110101100111011011000000010000101000001101110110101001122121222111121212111222212121112122211222112112212211112111212212221121211111111111111111111", "positions_angstrom": [[4.548, 9.423, 6.219], [9.816, 3.419, 9.336], [1.286, 8.733, 8.828], [0.692, 2.596, 9.661], [3.284, 9.395, 15.207], [3.326, 0.619, 10.368], [8.358, 1.677, 8.389], [8.595, 7.397, 7.683], [8.01, 4.345, 7.494], [4.168, 6.489, 10.22], [7.079, 8.586, 5.73], [0.885, 1.576, 10.909], [4.397, 6.359, 8.606], [4.321, 5.8, 7.11], [5.391, 8.454, 12.184], [4.175, 10.422, 14.293], [8.868, 8.65, 9.947], [8.33, 4.719, 12.14], [9.272, 5.771, 11.438], [0.946, 1.65, 8.371], [9.365, 7.36, 9.078], [2.76, 8.645, 8.141], [5.877, 1.222, 9.602], [4.31, 4.057, 11.917], [8.089, 6.135, 5.503], [7.242, 4.876, 6.15], [6.888, 8.822, 11.685], [4.32, 1.715, 9.722], [4.769, 9.77, 12.901], [6.336, 0.711, 5.247], [4.596, 7.923, 10.859], [2.576, 6.275, 10.507], [6.229, 2.314, 7.287], [3.002, 4.756, 15.924], [2.678, 4.334, 12.268], [0.662, 1.818, 6.76], [0.393, 9.435, 6.153], [3.767, 2.085, 8.221], [6.037, 2.273, 5.689], [2.039, 2.406, 6.185], [8.977, 3.139, 7.958], [6.831, 1.205, 8.287], [1.885, 0.262, 11.061], [0.237, 0.528, 5.854], [6.647, 10.227, 7.666], [4.456, 2.57, 5.548], [3.451, 2.866, 6.804], [8.484, 8.681, 11.522], [1.895, 8.942, 5.712], [1.774, 4.975, 11.041], [9.952, 2.892, 6.676], [6.951, 3.549, 5.178], [3.434, 4.455, 7.086], [9.718, 8.455, 5.56], [8.378, 7.651, 6.095], [4.393, 2.913, 10.792], [1.724, 3.84, 9.888], [3.227, 8.516, 6.567], [9.206, 9.812, 12.383], [0.351, 5.405, 11.626], [5.521, 0.482, 15.11], [3.613, 6.975, 6.239], [4.75, 3.675, 13.405], [4.913, 5.355, 11.132], [6.135, 9.835, 6.169], [8.906, 6.031, 9.884], [0.512, 7.299, 9.005], [1.903, 10.17, 12.529], [0.296, 9.447, 7.766], [5.799, 5.492, 6.543], [6.489, 7.092, 14.563], [1.284, 9.508, 10.204], [1.55, 0.181, 22.293], [5.385, 8.935, 21.814], [1.572, 7.168, 20.188], [0.182, 0.185, 23.766], [1.348, 0.26, 20.206], [9.387, 1.931, 23.393], [1.549, 7.181, 22.292], [9.387, 8.929, 23.396], [10.352, 10.321, 14.894], [8.761, 2.189, 19.096], [6.798, 0.242, 20.145], [7.616, 8.32, 14.577], [5.43, 7.184, 23.772], [7.974, 6.944, 18.806], [8.242, 0.181, 23.821], [5.204, 5.539, 19.603], [2.662, 1.931, 22.009], [0.37, 5.606, 19.682], [3.605, 2.668, 19.048], [5.334, 0.279, 18.06], [0.182, 7.184, 23.766], [8.242, 3.682, 23.82], [4.134, 8.93, 23.397], [6.798, 7.181, 22.298], [1.084, 3.71, 20.055], [0.134, 5.437, 21.808], [0.224, 1.808, 19.577], [7.91, 1.931, 22.01], [0.972, 5.427, 17.716], [7.1, 8.777, 18.286], [3.125, 3.224, 14.616], [1.549, 3.681, 22.292], [5.336, 9.106, 19.621], [8.241, 7.18, 23.822], [5.43, 0.183, 23.77], [7.911, 5.432, 22.009], [9.235, 3.972, 16.792], [5.008, 1.631, 19.772], [7.912, 8.93, 22.01], [5.43, 3.683, 23.772], [4.134, 5.43, 23.398], [8.943, 5.121, 19.256], [3.57, 5.208, 18.584], [4.135, 1.93, 23.399], [7.835, 0.394, 18.353], [6.538, 7.15, 20.231], [0.135, 8.935, 21.809], [5.384, 5.436, 21.814], [4.411, 7.558, 18.867], [0.182, 3.682, 23.764], [2.989, 3.682, 23.82], [8.598, 7.19, 16.839], [1.138, 2.788, 15.143], [7.785, 3.741, 18.206], [6.255, 3.662, 19.97], [6.799, 0.18, 22.298], [1.724, 8.954, 17.797], [9.764, 7.508, 19.368], [8.585, 2.8, 14.334], [2.99, 0.181, 23.82], [10.187, 6.086, 16.253], [0.134, 1.936, 21.807], [2.663, 8.931, 22.006], [9.737, 10.367, 18.803], [9.386, 5.431, 23.394], [6.798, 3.682, 22.298], [5.383, 1.936, 21.814], [2.58, 3.697, 17.698], [6.599, 5.476, 18.134], [2.989, 7.181, 23.819], [0.711, 8.973, 19.47], [2.662, 5.431, 22.008], [5.318, 1.353, 16.642], [0.971, 7.291, 15.471], [7.907, 10.23, 16.45], [7.35, 8.521, 16.417], [7.089, 5.605, 14.555], [3.198, 7.21, 16.844], [5.462, 7.281, 13.304], [8.159, 0.365, 14.246], [9.86, 5.028, 14.569], [1.137, 2.148, 17.846], [9.988, 3.346, 15.284], [6.765, 2.185, 17.329], [4.076, 10.493, 20.241], [3.252, 1.253, 14.13], [5.808, 7.536, 16.007], [1.582, 0.382, 16.208], [3.835, 2.379, 16.415], [9.145, 7.278, 12.148], [0.584, 8.67, 13.5], [8.235, 4.517, 13.852]]}, "structure_after_r2SCAN": {"cell_angstrom": [10.5, 10.5, 29.0], "elements": "O O Si Si O O O O O Si O O O Si Si Si O O Si O Si O O Si O Si O Si O O O O O O O Si Si O Si O Si Si Si O O O Si Si O Si O O O O Si O O Si O O O O O O Si O O O O O Si O Hf O O O O Hf Hf Hf O O O O O Hf O Hf O Hf O O O O Hf Hf O O Hf O O O Hf Hf Hf O O O O Hf O O Hf O O Hf Hf O O O O O O O O Hf O Hf O O O O Hf O O O Hf Hf O Hf O O Hf O Al O O Al O La O La O O Al O O O O La O O La Al", "tags": "01011100010100111110101100111011011000000010000101000001101110110101001122121222111121212111222212121112122211222112112212211112111212212221121211111111111111111111", "positions_angstrom": [[4.548, 9.423, 6.219], [9.821, 3.417, 9.333], [1.286, 8.733, 8.828], [0.704, 2.605, 9.659], [3.644, 9.541, 15.264], [3.345, 0.662, 10.368], [8.358, 1.677, 8.389], [8.595, 7.397, 7.683], [8.01, 4.345, 7.494], [4.196, 6.552, 10.215], [7.079, 8.586, 5.73], [0.898, 1.589, 10.91], [4.397, 6.359, 8.606], [4.321, 5.8, 7.11], [5.475, 8.524, 12.169], [4.448, 10.559, 14.285], [8.908, 8.687, 9.885], [8.382, 4.78, 12.144], [9.319, 5.813, 11.414], [0.946, 1.65, 8.371], [9.372, 7.366, 9.066], [2.76, 8.645, 8.141], [5.889, 1.224, 9.603], [4.396, 4.118, 11.845], [8.089, 6.135, 5.503], [7.242, 4.876, 6.15], [6.946, 8.833, 11.581], [4.34, 1.74, 9.712], [4.931, 9.885, 12.862], [6.336, 0.711, 5.247], [4.598, 7.979, 10.895], [2.606, 6.312, 10.485], [6.229, 2.314, 7.287], [3.25, 4.868, 15.84], [2.768, 4.383, 12.218], [0.662, 1.818, 6.76], [0.393, 9.435, 6.153], [3.767, 2.085, 8.221], [6.037, 2.273, 5.689], [2.039, 2.406, 6.185], [8.977, 3.139, 7.958], [6.831, 1.205, 8.287], [1.916, 0.283, 11.058], [0.237, 0.528, 5.854], [6.647, 10.227, 7.666], [4.456, 2.57, 5.548], [3.451, 2.866, 6.804], [8.54, 8.735, 11.459], [1.895, 8.942, 5.712], [1.822, 4.995, 11.01], [9.952, 2.892, 6.676], [6.951, 3.549, 5.178], [3.434, 4.455, 7.086], [9.718, 8.455, 5.56], [8.378, 7.651, 6.095], [4.442, 2.988, 10.711], [1.74, 3.848, 9.868], [3.227, 8.516, 6.567], [9.273, 9.899, 12.258], [0.395, 5.431, 11.579], [5.82, 0.682, 15.008], [3.613, 6.975, 6.239], [4.914, 3.74, 13.299], [4.984, 5.43, 11.09], [6.135, 9.835, 6.169], [8.908, 6.042, 9.868], [0.512, 7.299, 9.005], [1.994, 10.205, 12.524], [0.296, 9.447, 7.766], [5.799, 5.492, 6.543], [6.703, 7.267, 14.547], [1.316, 9.519, 10.202], [2.046, 0.428, 22.168], [5.88, 9.182, 21.689], [2.011, 7.408, 20.059], [0.677, 0.432, 23.641], [1.779, 0.49, 20.077], [9.883, 2.178, 23.268], [2.045, 7.428, 22.167], [9.883, 9.176, 23.271], [10.531, 10.395, 14.777], [9.186, 2.402, 18.976], [7.276, 0.468, 20.014], [7.854, 8.47, 14.473], [5.926, 7.431, 23.647], [8.393, 7.175, 18.688], [8.737, 0.428, 23.697], [5.61, 5.817, 19.484], [3.158, 2.178, 21.884], [0.785, 5.855, 19.574], [4.108, 2.955, 18.992], [5.718, 0.444, 17.964], [0.678, 7.431, 23.642], [8.737, 3.929, 23.695], [4.63, 9.177, 23.272], [7.294, 7.428, 22.173], [1.554, 3.947, 19.885], [0.63, 5.684, 21.684], [0.647, 2.033, 19.457], [8.406, 2.178, 21.885], [1.359, 5.685, 17.622], [7.523, 9.006, 18.175], [3.343, 3.327, 14.572], [2.045, 3.928, 22.168], [5.767, 9.35, 19.518], [8.737, 7.427, 23.698], [5.926, 0.43, 23.646], [8.406, 5.679, 21.884], [9.611, 4.164, 16.706], [5.505, 1.877, 19.652], [8.408, 9.178, 21.885], [5.926, 3.93, 23.647], [4.63, 5.678, 23.273], [9.368, 5.357, 19.113], [3.996, 5.464, 18.433], [4.63, 2.177, 23.274], [8.26, 0.614, 18.219], [6.99, 7.398, 20.117], [0.631, 9.182, 21.685], [5.88, 5.683, 21.69], [4.825, 7.78, 18.829], [0.677, 3.93, 23.64], [3.485, 3.929, 23.695], [8.995, 7.424, 16.715], [1.352, 2.902, 14.962], [8.154, 3.958, 18.165], [6.767, 3.914, 19.888], [7.295, 0.427, 22.174], [2.071, 9.13, 17.688], [10.15, 7.741, 19.343], [8.787, 2.968, 14.328], [3.485, 0.428, 23.696], [10.518, 6.224, 16.17], [0.63, 2.183, 21.682], [3.159, 9.178, 21.881], [10.18, 10.598, 18.625], [9.882, 5.678, 23.27], [7.294, 3.929, 22.173], [5.879, 2.184, 21.689], [2.973, 3.894, 17.672], [7.002, 5.717, 18.032], [3.484, 7.428, 23.694], [1.101, 9.202, 19.383], [3.158, 5.678, 21.883], [5.644, 1.532, 16.571], [1.268, 7.417, 15.321], [8.191, 10.466, 16.31], [7.691, 8.735, 16.314], [7.266, 5.766, 14.572], [3.528, 7.419, 16.792], [5.601, 7.401, 13.337], [8.382, 0.582, 14.096], [10.06, 5.214, 14.459], [1.556, 2.326, 17.732], [10.25, 3.529, 15.163], [7.059, 2.411, 17.33], [4.554, 10.772, 20.179], [3.453, 1.332, 14.117], [6.11, 7.76, 16.004], [1.806, 0.494, 16.075], [4.152, 2.529, 16.352], [9.21, 7.336, 12.087], [0.633, 8.683, 13.42], [8.393, 4.672, 13.865]]}, "run_times": ["melt and quench of 2 cells with the learned potential PET-MAD, 64 runs (164 atoms): 2,289 to 4,539 s each on 4 vCPUs (AMD EPYC, Intel Xeon).", "r²SCAN relaxation, 128 runs (164 atoms): 127 to 995 s each on 16 vCPUs (AMD EPYC, Intel Xeon).", "HSE06 single point, 4 runs (164 atoms): 463 to 758 s each on 16 vCPUs (AMD EPYC)."]}